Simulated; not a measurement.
{"formula": "LaS2", "space_group": "Pnma", "property": "band gap", "method": {"name": "HSE06, without phonons or spin–orbit coupling, but for the values that name the coupling", "program": "dft", "known_error": "In our tests on 150 semiconductors to which it gave 1 to 4 eV, HSE06 missed the measured gap by 0.3 eV on average, and was up to about 1 eV too narrow in ionic ones."}, "notes": ["HSE06's band edges were sought on its k-mesh, at points where the ground state's bands lie at or near their edges, and where its own levels pointed to a narrower gap. So a place that symmetry doesn't fix is usually taken from those bands, and is only rough.", "Coordinates of k are in the reciprocal axes of the conventional cell."], "values": {"band_gap_eV": 1.3, "gap_type": "indirect", "valence_top_at": "near k = (0.4, 0, 0.47)", "conduction_bottom_at": "Γ", "least_direct_gap_eV": 1.89, "least_direct_gap_at": "Γ", "band_gap_with_spin_orbit_eV": 1.3}, "structure": {"cell": {"a": 8.185, "b": 16.42, "c": 4.165}, "sites": [["La", "8d", 0.1301, 0.1116, 0.2161], ["S", "4c", 0.0995, 0.25, 0.6591], ["S", "4c", 0.3939, 0.25, 0.1432], ["S", "8d", 0.1255, 0.5672, 0.2378]], "relaxed_in": "r²SCAN", "starting_structure": "a calculated one from the Materials Project"}, "ground_state": {"method": "r²SCAN", "program": "dft", "energy_above_hull_meV_per_atom": 0, "band_gap_eV": 0.92, "magnetic_order": "none"}, "notes_on_the_results": {"notes": ["Spin–orbit coupling doesn't change the gap in r²SCAN on this structure, and so is taken not to change HSE06's.", "The remaining notes are on the crystal's structure and ground state.", "The crystal's relaxation began in space group Pna2_1 with 24 atoms in the primitive cell, and ended within 0.03 Å of the higher symmetry of space group Pnma."]}, "run_times": {"this_property": ["HSE06 single point with band energies (24 atoms, 30 k-points, bands at 5 k-points): 37 s on 32 vCPUs (AMD EPYC).", "r²SCAN+SOC single point with band energies (24 atoms, 30 k-points, with a search for the band edges over many further k-points): 80 s on 16 vCPUs (AMD EPYC).", "Together these used 41 vCPU-minutes.", "Of these, the runs added for a study of the band edges with spin–orbit coupling (methods run: r²SCAN+SOC) used 21 vCPU-minutes.", "A calculation may also rest on runs that weren't added for it."]}}